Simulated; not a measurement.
{"material": "amorphous Hf₈₃Sc₁₁Ta₆ oxide", "family": "amorphous high-κ oxides", "design": {"base": "Hf", "second": "Sc", "second_percent": 11, "third": "Ta", "third_percent": 6, "fourth": null, "fourth_percent": 0, "nitrogen": 0}, "nominal_atomic_percent": {"Hf": 27.9, "O": 66.39, "Sc": 3.7, "Ta": 2.02}, "method": "One cell of this glass, which learned potentials quenched from the melt and DFT then relaxed. One cell's values scatter about the glass's. Springs kept the hot anions from pairing. So fast a quench leaves more disorder than a real glass has, and the composition may really crystallise or unmix. VASP then calculated the cells in r²SCAN+rVV10 at one k-point, without spin. A cell counts as relaxed if no force is over 0.15 eV/Å. A learned potential proposes how the ions follow a strain or a field, and directions in which it slides are pinned. That can leave one cell's modulus a fifth too high. The moduli are Voigt's averages, an upper bound. Neighbours are counted within 1.32 times the cation's usual distance to its three nearest anions, and their means are over the cations. The mean bond length averages each kind of bond's median. The formation energy is from the elements' crystals and molecules, whose runs had their own cutoff and k-meshes, with no correction. The electrons' responses are plain r²SCAN's. The spectrum is of independent electrons on a finer mesh, with the empty bands raised by HSE06's shift. Tauc's line is fitted where α is 30,000 to 200,000 per cm, and no gap is given where it ends well below the cells' lowest transitions. The index is at 633 nm, from ε∞ in a finite field, with that spectrum's dispersion.", "check_against_measurements": {"summary": "Against measurements on dense films and bulk glasses of oxides and oxynitrides, this method's mean error, and its root-mean-square error in a change, were: density 1% low and 5% (45 cases); Young's modulus 18% low and 21% (29 cases); index 1% high and 3% (34 cases); dielectric constant κ 3% low and 37% (76 cases); Tauc gap 13% low and 23% (31 cases, and 1 with no value). Over amorphous materials of all sorts, they were 1% high and 2% for 50 bond lengths, and 1% high and 13% for 53 coordination numbers. No formation energy or thermal conductivity was compared.", "properties": {"density": {"bar": "met", "least_change_taken_as_resolved": "12%"}, "Young's modulus": {"bar": "missed, with an error in a change of 21% (23% among films), against a bar of 11% and 64% for predicting no change", "least_change_taken_as_resolved": "26%"}, "refractive index": {"bar": "missed, with an error in a change of 4.1% among films, against a bar of 3.5% and 19% for predicting no change", "least_change_taken_as_resolved": "7%"}, "dielectric constant κ": {"bar": "missed, with an error in a change of 37% (45% among films), against a bar of 15% and 90% for predicting no change", "least_change_taken_as_resolved": "57%"}, "Tauc gap": {"bar": "missed, with an error in a change of 23%, against a bar of 9% and 39% for predicting no change", "least_change_taken_as_resolved": "26%"}, "mean bond length": {"bar": "missed, with an error in a change of 2.7% among films, against a bar of 2% and 22% for predicting no change", "least_change_taken_as_resolved": "4%"}, "mean coordination number": {"bar": "missed, with an error in a change of 13% (15% among films), against a bar of 10% and 69% for predicting no change", "least_change_taken_as_resolved": "17%"}}}, "atoms_in_the_cell": {"Hf": 28, "O": 67, "Sc": 4, "Ta": 2}, "density_g_per_cm3": 9.157, "youngs_modulus_gpa": 179.332, "mean_coordination": 6.647, "mean_bond_length_angstrom": 2.121, "formation_energy_ev_per_atom": -3.7, "static_dielectric_constant": 19.995, "refractive_index": 2.13, "tauc_gap_ev": 5.243, "bulk_modulus_gpa": 155.48, "shear_modulus_gpa": 68.564, "electronic_dielectric_constant": 4.401, "hse06_gap_between_levels_at_gamma_ev": 5.024, "failures": [], "structure_from_the_learned_potential": {"cubic_cell_side_angstrom": 10.651, "positions_angstrom": {"Hf": [[9.188, 0.7, 4.245], [7.838, 7.369, 9.869], [6.707, 1.254, 2.158], [8.197, 3.254, 0.013], [1.203, 4.544, 5.311], [4.731, 9.77, 4.81], [2.05, 7.379, 6.819], [5.867, 0.066, 9.959], [0.493, 6.106, 2.177], [0.236, 4.97, 9.761], [1.047, 1.824, 9.267], [6.205, 5.461, 1.483], [3.577, 1.468, 6.837], [2.702, 9.807, 9.346], [3.555, 2.885, 0.135], [3.383, 0.391, 1.903], [6.415, 4.703, 8.432], [7.307, 10.378, 6.727], [6.404, 2.774, 5.61], [3.812, 4.073, 3.206], [0.174, 10.127, 7.214], [3.172, 6.656, 10.004], [10.027, 7.366, 4.784], [1.605, 9.548, 4.183], [8.576, 4.038, 3.373], [5.167, 8.481, 1.774], [8.501, 8.977, 2.002], [3.241, 4.398, 7.803]], "O": [[1.822, 5.943, 8.537], [2.105, 8.354, 0.016], [3.486, 4.629, 9.927], [1.951, 0.478, 7.767], [9.955, 1.934, 10.631], [2.407, 0.898, 0.026], [8.961, 9.551, 7.595], [8.101, 7.293, 5.129], [8.855, 9.177, 10.608], [0.375, 10.383, 9.602], [5.089, 0.474, 3.179], [8.342, 1.595, 6.184], [3.059, 0.294, 5.202], [5.833, 8.229, 3.706], [9.808, 6.734, 9.53], [5.795, 9.096, 6.426], [2.403, 3.069, 6.179], [5.494, 0.934, 6.071], [10.064, 5.469, 3.836], [0.236, 0.344, 5.317], [1.401, 0.243, 2.59], [1.108, 7.538, 3.515], [6.357, 8.757, 9.361], [3.038, 2.518, 8.708], [2.8, 5.56, 6.142], [4.635, 6.794, 0.787], [6.389, 3.236, 9.716], [7.674, 5.821, 2.792], [8.633, 0.343, 2.297], [7.52, 2.153, 3.879], [2.834, 2.441, 2.146], [7.563, 3.744, 7.074], [5.535, 6.395, 6.037], [7.188, 4.542, 4.782], [4.998, 3.446, 7.176], [0.584, 3.595, 8.169], [1.42, 3.262, 0.077], [3.152, 8.47, 5.483], [1.135, 8.59, 8.234], [1.508, 5.956, 0.477], [4.979, 1.439, 0.756], [7.204, 0.635, 8.544], [10.019, 1.362, 8.034], [9.033, 4.069, 8.989], [9.762, 9.194, 3.689], [7.235, 6.602, 8.139], [6.573, 9.929, 1.384], [4.37, 0.217, 8.594], [9.871, 4.605, 1.028], [1.899, 4.756, 3.422], [10.062, 3.593, 5.678], [5.066, 5.711, 3.288], [3.567, 8.088, 8.441], [7.515, 1.286, 0.215], [9.993, 7.614, 1.504], [10.043, 2.514, 3.164], [0.378, 6.214, 6.166], [7.601, 10.253, 4.76], [4.705, 4.039, 1.429], [4.698, 5.845, 8.409], [4.794, 3.041, 4.463], [7.245, 5.444, 10.393], [7.28, 3.486, 1.803], [0.617, 8.638, 5.839], [7.027, 7.564, 1.213], [4.194, 9.694, 0.397], [3.452, 9.242, 2.977]], "Sc": [[0.651, 2.065, 1.723], [0.159, 8.346, 10.243], [8.97, 0.325, 9.653], [5.504, 7.634, 7.723]], "Ta": [[6.504, 6.451, 4.532], [9.347, 3.024, 7.273]]}}, "structure_relaxed_by_dft": {"cubic_cell_side_angstrom": 10.623, "positions_angstrom": {"Hf": [[9.172, 0.689, 4.221], [7.827, 7.344, 9.853], [6.689, 1.254, 2.16], [8.164, 3.254, 0.02], [1.181, 4.527, 5.293], [4.735, 9.742, 4.798], [2.049, 7.36, 6.801], [5.862, 0.08, 9.931], [0.489, 6.076, 2.172], [0.242, 4.957, 9.727], [1.045, 1.822, 9.246], [6.189, 5.446, 1.482], [3.571, 1.464, 6.819], [2.699, 9.786, 9.32], [3.572, 2.881, 0.112], [3.369, 0.396, 1.89], [6.389, 4.694, 8.404], [7.303, 10.334, 6.7], [6.384, 2.754, 5.594], [3.791, 4.064, 3.194], [0.176, 10.097, 7.199], [3.168, 6.641, 9.975], [10.008, 7.356, 4.78], [1.617, 9.521, 4.164], [8.56, 4.029, 3.388], [5.137, 8.462, 1.763], [8.46, 8.948, 2.014], [3.227, 4.391, 7.769]], "O": [[1.816, 5.932, 8.499], [2.105, 8.351, 0.032], [3.451, 4.623, 9.891], [1.943, 0.478, 7.755], [9.937, 1.936, 10.608], [2.401, 0.911, 0.019], [8.942, 9.494, 7.568], [8.078, 7.289, 5.118], [8.825, 9.149, 10.584], [0.381, 10.358, 9.592], [5.07, 0.469, 3.165], [8.32, 1.569, 6.161], [3.044, 0.283, 5.192], [5.813, 8.196, 3.694], [9.786, 6.714, 9.51], [5.79, 9.056, 6.405], [2.382, 3.057, 6.149], [5.48, 0.915, 6.053], [10.033, 5.465, 3.838], [0.229, 0.348, 5.318], [1.392, 0.262, 2.587], [1.11, 7.517, 3.498], [6.339, 8.734, 9.344], [3.033, 2.517, 8.667], [2.795, 5.542, 6.108], [4.617, 6.773, 0.783], [6.321, 3.231, 9.706], [7.66, 5.815, 2.801], [8.618, 0.345, 2.272], [7.509, 2.144, 3.874], [2.826, 2.442, 2.128], [7.535, 3.706, 7.067], [5.54, 6.339, 6.057], [7.164, 4.524, 4.785], [4.98, 3.438, 7.14], [0.575, 3.582, 8.12], [1.423, 3.275, 0.06], [3.168, 8.436, 5.469], [1.131, 8.567, 8.223], [1.495, 5.961, 0.461], [4.975, 1.432, 0.764], [7.209, 0.631, 8.514], [9.986, 1.346, 8.015], [9.009, 4.042, 8.969], [9.744, 9.183, 3.691], [7.225, 6.578, 8.125], [6.558, 9.901, 1.386], [4.368, 0.235, 8.565], [9.842, 4.588, 1.032], [1.87, 4.732, 3.395], [9.996, 3.597, 5.633], [5.049, 5.688, 3.285], [3.559, 8.077, 8.419], [7.493, 1.288, 0.209], [9.945, 7.585, 1.515], [10.017, 2.505, 3.163], [0.381, 6.198, 6.155], [7.559, 10.221, 4.714], [4.688, 4.034, 1.419], [4.675, 5.841, 8.41], [4.787, 3.018, 4.43], [7.234, 5.411, 10.364], [7.256, 3.475, 1.813], [0.64, 8.619, 5.821], [6.995, 7.534, 1.208], [4.188, 9.677, 0.385], [3.439, 9.222, 2.961]], "Sc": [[0.663, 2.086, 1.721], [0.166, 8.328, 10.226], [8.956, 0.33, 9.65], [5.491, 7.62, 7.718]], "Ta": [[6.487, 6.429, 4.532], [9.321, 3.004, 7.246]]}}, "run_times": ["melt and quench on the learned potential PET-MAD-S 1.6 (with VASP's single points, to correct its pressure), 6 runs (99 to 101 atoms): 7,357 to 10,701 s each on 4 vCPUs (AMD EPYC).", "r²SCAN+rVV10 relaxation in VASP, 6 runs (99 to 101 atoms): 511 to 1,324 s each on 16 vCPUs (AMD EPYC).", "r²SCAN response to a field in VASP, 4 runs (101 atoms): 1,834 to 2,826 s each on 16 vCPUs (AMD EPYC, Intel Xeon).", "r²SCAN+rVV10 force constants in VASP, 4 runs (101 atoms): 600 to 952 s each on 16 vCPUs (AMD EPYC, Intel Xeon).", "r²SCAN+rVV10 elastic constants in VASP, 6 runs (99 to 101 atoms): 1,278 to 2,597 s each on 16 vCPUs (AMD EPYC, Intel Xeon).", "HSE06 levels in VASP, 4 runs (101 atoms): 301 to 388 s each on 16 vCPUs (AMD EPYC).", "r²SCAN optical spectrum in VASP, 4 runs (101 atoms): 608 to 939 s each on 16 vCPUs (AMD EPYC, Intel Xeon)."]}